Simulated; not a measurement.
{"formula": "MgC2O4·2H2O", "space_group": "Fddd", "property": "infrared spectrum", "method": {"name": "r²SCAN+rVV10, from the harmonic vibrations at Γ and the Born charges, with the response to a field in r²SCAN", "program": "dft", "known_error": "In our tests of r²SCAN on 200 measured infrared and Raman lines of 41 crystals, half of the frequencies were within 1.6% and nine in ten within 7%, soft ones worst, but no intensity was compared with a measurement."}, "notes": ["By symmetry, the optical modes are 8Ag + 10B1g + 10B2g + 11B3g, seen in Raman spectra alone; 9B1u + 9B2u + 10B3u, seen in infrared spectra alone; and 8Au, seen in neither.", "Only a few kinds of bond are examined in naming a mode's motion, so it may also stretch others.", "The lines are at their harmonic, transverse frequencies, and a negative one is imaginary. Stability away from Γ wasn't calculated. Intensities are areas, averaged over directions and for a mole of the formula as it's written. A relative one has the largest as 100, and is null where symmetry forbids the line. Brackets give the direction of the field that is absorbed. Only the main shares of the kinetic energy are given.", "Harmonic stretches of bonds to H lie several per cent above the real ones.", "The remaining notes are on the crystal's structure and ground state.", "The gap in r²SCAN+rVV10 is typically 20 to 30% too narrow, by our tests."], "structure": {"origin_choice": 2, "cell": {"a": 5.388, "b": 12.239, "c": 15.294}, "sites": [["Mg", "8a", 0.125, 0.125, 0.125], ["H", "32h", 0.1054, 0.3366, 0.0728], ["C", "16g", 0.125, 0.125, 0.574], ["O", "16f", 0.125, 0.2915, 0.125], ["O", "32h", 0.0828, 0.3723, 0.7872]], "relaxed_in": "r²SCAN+rVV10", "starting_structure": "a measured one from the Crystallography Open Database"}, "values": {"infrared_active_lines": 28, "strongest_line_cm-1": null, "as_calculated_for_the_unstable_structure": {"strongest_line_cm-1": 3495, "its_intensity_km_per_mol": 4655, "total_intensity_km_per_mol": 10862, "highest_polar_longitudinal_frequency_cm-1": 3606, "lines": [{"frequency_cm-1": -67, "symmetry": "B3g", "relative_intensity": null, "raman_active": true, "kinetic_energy": "O 79%"}, {"frequency_cm-1": 70, "symmetry": "B1g", "relative_intensity": null, "raman_active": true, "kinetic_energy": "O 94%", "motion": "shifts H₂O groups"}, {"frequency_cm-1": 76, "symmetry": "B3u (∥ a)", "relative_intensity": 2, "raman_active": false, "kinetic_energy": "O 91%", "motion": "shifts H₂O groups"}, {"frequency_cm-1": 76, "symmetry": "B1u (∥ c)", "relative_intensity": 0, "raman_active": false, "kinetic_energy": "O 98%", "motion": "shifts H₂O groups"}, {"frequency_cm-1": 108, "symmetry": "B3g", "relative_intensity": null, "raman_active": true, "kinetic_energy": "O 87%", "motion": "turns C₂O₄ groups"}, {"frequency_cm-1": 109, "symmetry": "B2g", "relative_intensity": null, "raman_active": true, "kinetic_energy": "O 57%, Mg 22%, C 19%"}, {"frequency_cm-1": 118, "symmetry": "B3g", "relative_intensity": null, "raman_active": true, "kinetic_energy": "O 78%"}, {"frequency_cm-1": 123, "symmetry": "B1g", "relative_intensity": null, "raman_active": true, "kinetic_energy": "O 66%, C 18%", "motion": "shifts C₂O₄ groups"}, {"frequency_cm-1": 147, "symmetry": "B3u (∥ a)", "relative_intensity": 0, "raman_active": false, "kinetic_energy": "O 87%", "motion": "turns C₂O₄ groups"}, {"frequency_cm-1": 199, "symmetry": "Au", "relative_intensity": null, "raman_active": false, "kinetic_energy": "O 99%", "motion": "bends C₂O₄ groups"}, {"frequency_cm-1": 203, "symmetry": "B2g", "relative_intensity": null, "raman_active": true, "kinetic_energy": "O 58%, Mg 23%, C 16%"}, {"frequency_cm-1": 210, "symmetry": "Ag", "relative_intensity": null, "raman_active": true, "kinetic_energy": "O 99%", "motion": "bends C₂O₄ groups"}, {"frequency_cm-1": 215, "symmetry": "B2u (∥ b)", "relative_intensity": 1, "raman_active": false, "kinetic_energy": "O 53%, Mg 29%, C 15%"}, {"frequency_cm-1": 217, "symmetry": "B1u (∥ c)", "relative_intensity": 0, "raman_active": false, "kinetic_energy": "O 98%", "motion": "turns C₂O₄ groups"}, {"frequency_cm-1": 223, "symmetry": "B1g", "relative_intensity": null, "raman_active": true, "kinetic_energy": "O 94%"}, {"frequency_cm-1": 229, "symmetry": "B3u (∥ a)", "relative_intensity": 0, "raman_active": false, "kinetic_energy": "O 84%", "motion": "shifts H₂O groups"}, {"frequency_cm-1": 241, "symmetry": "B3g", "relative_intensity": null, "raman_active": true, "kinetic_energy": "O 81%", "motion": "shifts H₂O groups"}, {"frequency_cm-1": 265, "symmetry": "B1g", "relative_intensity": null, "raman_active": true, "kinetic_energy": "O 83%", "motion": "shifts H₂O groups"}, {"frequency_cm-1": 282, "symmetry": "B2g", "relative_intensity": null, "raman_active": true, "kinetic_energy": "O 89%", "motion": "turns C₂O₄ groups"}, {"frequency_cm-1": 289, "symmetry": "B2u (∥ b)", "relative_intensity": 0, "raman_active": false, "kinetic_energy": "O 89%", "motion": "turns C₂O₄ groups"}, {"frequency_cm-1": 299, "symmetry": "B1u (∥ c)", "relative_intensity": 4, "raman_active": false, "kinetic_energy": "O 79%", "motion": "shifts H₂O groups"}, {"frequency_cm-1": 319, "symmetry": "B1u (∥ c)", "relative_intensity": 2, "raman_active": false, "kinetic_energy": "Mg 76%", "motion": "stretches Mg–O"}, {"frequency_cm-1": 320, "symmetry": "B1g", "relative_intensity": null, "raman_active": true, "kinetic_energy": "Mg 69%, O 16%", "motion": "stretches Mg–O"}, {"frequency_cm-1": 344, "symmetry": "Ag", "relative_intensity": null, "raman_active": true, "kinetic_energy": "O 90%", "motion": "shifts H₂O groups"}, {"frequency_cm-1": 357, "symmetry": "Au", "relative_intensity": null, "raman_active": false, "kinetic_energy": "O 90%", "motion": "shifts H₂O groups"}, {"frequency_cm-1": 390, "symmetry": "B3u (∥ a)", "relative_intensity": 6, "raman_active": false, "kinetic_energy": "O 51%, Mg 41%"}, {"frequency_cm-1": 392, "symmetry": "B3g", "relative_intensity": null, "raman_active": true, "kinetic_energy": "O 49%, Mg 44%"}, {"frequency_cm-1": 435, "symmetry": "B3u (∥ a)", "relative_intensity": 0, "raman_active": false, "kinetic_energy": "H 35%, O 34%, Mg 30%", "motion": "stretches Mg–O"}, {"frequency_cm-1": 447, "symmetry": "B3g", "relative_intensity": null, "raman_active": true, "kinetic_energy": "O 40%, H 32%, Mg 28%", "motion": "stretches Mg–O"}, {"frequency_cm-1": 455, "symmetry": "B2g", "relative_intensity": null, "raman_active": true, "kinetic_energy": "Mg 39%, O 38%, C 19%", "motion": "stretches Mg–O"}, {"frequency_cm-1": 459, "symmetry": "B2u (∥ b)", "relative_intensity": 4, "raman_active": false, "kinetic_energy": "Mg 47%, O 38%", "motion": "stretches Mg–O"}, {"frequency_cm-1": 486, "symmetry": "B2u (∥ b)", "relative_intensity": 0, "raman_active": false, "kinetic_energy": "C 57%, O 37%", "motion": "bends C₂O₄ groups"}, {"frequency_cm-1": 507, "symmetry": "B3g", "relative_intensity": null, "raman_active": true, "kinetic_energy": "H 67%, O 27%", "motion": "turns H₂O groups"}, {"frequency_cm-1": 507, "symmetry": "B2g", "relative_intensity": null, "raman_active": true, "kinetic_energy": "C 47%, O 38%", "motion": "bends C₂O₄ groups"}, {"frequency_cm-1": 514, "symmetry": "B3u (∥ a)", "relative_intensity": 15, "raman_active": false, "kinetic_energy": "H 61%, O 31%", "motion": "turns H₂O groups"}, {"frequency_cm-1": 533, "symmetry": "Ag", "relative_intensity": null, "raman_active": true, "kinetic_energy": "O 89%", "motion": "bends C₂O₄ groups"}, {"frequency_cm-1": 535, "symmetry": "Au", "relative_intensity": null, "raman_active": false, "kinetic_energy": "O 88%", "motion": "bends C₂O₄ groups"}, {"frequency_cm-1": 604, "symmetry": "B2u (∥ b)", "relative_intensity": 0, "raman_active": false, "kinetic_energy": "O 84%, C 16%", "motion": "bends C₂O₄ groups"}, {"frequency_cm-1": 604, "symmetry": "B2g", "relative_intensity": null, "raman_active": true, "kinetic_energy": "O 84%, C 15%", "motion": "bends C₂O₄ groups"}, {"frequency_cm-1": 673, "symmetry": "B2u (∥ b)", "relative_intensity": 0, "raman_active": false, "kinetic_energy": "H 99%", "motion": "turns H₂O groups"}, {"frequency_cm-1": 679, "symmetry": "B1g", "relative_intensity": null, "raman_active": true, "kinetic_energy": "H 80%, O 16%", "motion": "turns H₂O groups"}, {"frequency_cm-1": 686, "symmetry": "B1u (∥ c)", "relative_intensity": 0, "raman_active": false, "kinetic_energy": "H 80%", "motion": "turns H₂O groups"}, {"frequency_cm-1": 686, "symmetry": "B2g", "relative_intensity": null, "raman_active": true, "kinetic_energy": "H 97%", "motion": "turns H₂O groups"}, {"frequency_cm-1": 713, "symmetry": "B3u (∥ a)", "relative_intensity": 2, "raman_active": false, "kinetic_energy": "H 92%", "motion": "turns H₂O groups"}, {"frequency_cm-1": 713, "symmetry": "B1u (∥ c)", "relative_intensity": 12, "raman_active": false, "kinetic_energy": "H 89%", "motion": "turns H₂O groups"}, {"frequency_cm-1": 740, "symmetry": "B3g", "relative_intensity": null, "raman_active": true, "kinetic_energy": "H 89%", "motion": "turns H₂O groups"}, {"frequency_cm-1": 755, "symmetry": "Au", "relative_intensity": null, "raman_active": false, "kinetic_energy": "H 88%", "motion": "turns H₂O groups"}, {"frequency_cm-1": 758, "symmetry": "B1g", "relative_intensity": null, "raman_active": true, "kinetic_energy": "H 91%", "motion": "turns H₂O groups"}, {"frequency_cm-1": 765, "symmetry": "Ag", "relative_intensity": null, "raman_active": true, "kinetic_energy": "H 88%", "motion": "turns H₂O groups"}, {"frequency_cm-1": 837, "symmetry": "B1u (∥ c)", "relative_intensity": 3, "raman_active": false, "kinetic_energy": "O 61%, C 20%, H 18%", "motion": "bends C₂O₄ groups"}, {"frequency_cm-1": 848, "symmetry": "B1g", "relative_intensity": null, "raman_active": true, "kinetic_energy": "O 63%, C 18%, H 17%", "motion": "bends C₂O₄ groups"}, {"frequency_cm-1": 853, "symmetry": "B3u (∥ a)", "relative_intensity": 0, "raman_active": false, "kinetic_energy": "C 88%", "motion": "bends C₂O₄ groups"}, {"frequency_cm-1": 856, "symmetry": "B3g", "relative_intensity": null, "raman_active": true, "kinetic_energy": "C 86%", "motion": "bends C₂O₄ groups"}, {"frequency_cm-1": 930, "symmetry": "Ag", "relative_intensity": null, "raman_active": true, "kinetic_energy": "O 67%, C 22%", "motion": "stretches C–C"}, {"frequency_cm-1": 930, "symmetry": "Au", "relative_intensity": null, "raman_active": false, "kinetic_energy": "O 68%, C 22%", "motion": "stretches C–C"}, {"frequency_cm-1": 1348, "symmetry": "B1u (∥ c)", "relative_intensity": 11, "raman_active": false, "kinetic_energy": "O 56%, C 44%", "motion": "stretches C–O symmetrically"}, {"frequency_cm-1": 1363, "symmetry": "B1g", "relative_intensity": null, "raman_active": true, "kinetic_energy": "O 54%, C 45%", "motion": "stretches C–O symmetrically"}, {"frequency_cm-1": 1459, "symmetry": "Ag", "relative_intensity": null, "raman_active": true, "kinetic_energy": "C 62%, O 38%", "motion": "stretches C–O symmetrically"}, {"frequency_cm-1": 1460, "symmetry": "Au", "relative_intensity": null, "raman_active": false, "kinetic_energy": "C 62%, O 38%", "motion": "stretches C–O symmetrically"}, {"frequency_cm-1": 1579, "symmetry": "B2u (∥ b)", "relative_intensity": 2, "raman_active": false, "kinetic_energy": "H 76%", "motion": "bends H₂O groups"}, {"frequency_cm-1": 1592, "symmetry": "B2g", "relative_intensity": null, "raman_active": true, "kinetic_energy": "H 76%", "motion": "bends H₂O groups"}, {"frequency_cm-1": 1620, "symmetry": "Ag", "relative_intensity": null, "raman_active": true, "kinetic_energy": "H 93%", "motion": "bends H₂O groups"}, {"frequency_cm-1": 1634, "symmetry": "Au", "relative_intensity": null, "raman_active": false, "kinetic_energy": "H 93%", "motion": "bends H₂O groups"}, {"frequency_cm-1": 1648, "symmetry": "B3u (∥ a)", "relative_intensity": 45, "raman_active": false, "kinetic_energy": "C 70%, O 29%", "motion": "stretches C–O antisymmetrically"}, {"frequency_cm-1": 1650, "symmetry": "B3g", "relative_intensity": null, "raman_active": true, "kinetic_energy": "C 70%, O 29%", "motion": "stretches C–O antisymmetrically"}, {"frequency_cm-1": 1675, "symmetry": "B2g", "relative_intensity": null, "raman_active": true, "kinetic_energy": "C 62%, O 21%, H 18%", "motion": "stretches C–O antisymmetrically"}, {"frequency_cm-1": 1676, "symmetry": "B2u (∥ b)", "relative_intensity": 0, "raman_active": false, "kinetic_energy": "C 61%, O 21%, H 18%", "motion": "stretches C–O antisymmetrically"}, {"frequency_cm-1": 3441, "symmetry": "B2u (∥ b)", "relative_intensity": 16, "raman_active": false, "kinetic_energy": "H 96%", "motion": "stretches O–H symmetrically"}, {"frequency_cm-1": 3444, "symmetry": "B2g", "relative_intensity": null, "raman_active": true, "kinetic_energy": "H 96%", "motion": "stretches O–H symmetrically"}, {"frequency_cm-1": 3455, "symmetry": "Ag", "relative_intensity": null, "raman_active": true, "kinetic_energy": "H 96%", "motion": "stretches O–H symmetrically"}, {"frequency_cm-1": 3482, "symmetry": "B3u (∥ a)", "relative_intensity": 7, "raman_active": false, "kinetic_energy": "H 92%", "motion": "stretches O–H antisymmetrically"}, {"frequency_cm-1": 3483, "symmetry": "B3g", "relative_intensity": null, "raman_active": true, "kinetic_energy": "H 92%", "motion": "stretches O–H antisymmetrically"}, {"frequency_cm-1": 3495, "symmetry": "B1u (∥ c)", "relative_intensity": 100, "raman_active": false, "kinetic_energy": "H 92%", "motion": "stretches O–H antisymmetrically"}, {"frequency_cm-1": 3503, "symmetry": "Au", "relative_intensity": null, "raman_active": false, "kinetic_energy": "H 96%", "motion": "stretches O–H symmetrically"}, {"frequency_cm-1": 3508, "symmetry": "B1g", "relative_intensity": null, "raman_active": true, "kinetic_energy": "H 92%", "motion": "stretches O–H antisymmetrically"}]}}, "ground_state": {"method": "r²SCAN+rVV10", "program": "dft", "energy_above_hull_meV_per_atom": 40, "magnetic_order": "none"}, "notes_on_the_results": {"notes": ["No line or strength counts as a value, since the structure is unstable.", "The Born charges, as means over directions and each element's atoms, are 2.06 for Mg, 0.62 for H, 1.46 for C and −1.24 for O. A line's dipole needn't follow from the mean Born charges, since their principal values run from 1.55 to 2.65 for Mg, from 0.27 to 1.24 for H, from 0.39 to 2.70 for C and from −2.16 to −0.57 for O.", "An imaginary frequency means that in r²SCAN+rVV10 the crystal would distort along that vibration. Moving the atoms along the vibration at 67i cm⁻¹ would lower the space group to C2/c."]}, "run_times": {"this_property": ["r²SCAN+rVV10 finite-difference Γ-point phonons with their ground state (26 atoms, 45 k-points): 67 s on 16 vCPUs (AMD EPYC).", "r²SCAN DFPT permittivity and Born charges with their ground state (26 atoms, 45 k-points, further k-points of its own for the field's response): 12 s on 16 vCPUs (AMD EPYC).", "Together these used 21 vCPU-minutes."]}}